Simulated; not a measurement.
{"formula": "NiCuZn2", "space_group": "P4/mmm", "property": "phonon-limited electrical resistivity", "method": {"name": "Harmonic phonons and their coupling to the electrons by linear response in r²SCAN, without spin–orbit coupling, and then the Boltzmann equation, whose result our own script scales to the converged plasma energy", "program": "dft", "known_error": "In our tests it gave 0.35 to 1.6 times the measured resistivities of 37 compounds, and typically 0.85 times."}, "notes": ["The mesh of phonons stands for a supercell 13 Å wide. The electrons' smearing of 0.4 eV, with which the phonons were calculated, can hide a weak charge-density wave. For the sums over the Fermi surface, the phonons and their coupling were interpolated onto a much denser mesh.", "The resistivity that is given without an axis is the inverse of the conductivity's mean over directions, the mean free path is a mean too, and the plasma energy a root mean square.", "In our tests on 20 superconductors, λ in r²SCAN was typically 1.5 times the value inferred from experiment."], "caution": "Some of these results are doubtful; see the notes after them.", "values": {"resistivity_300K_microohm_cm": 5.1, "resistivity_by_axis_300K_microohm_cm": {"a": 6.2, "c": 3.8}, "resistivity_rise_300K_percent_per_K": 0.36, "resistivity_77K_microohm_cm": 0.83, "resistivity_of_8nm_wire_along_best_of_three_axes_300K_microohm_cm": 13, "current_weighted_mean_free_path_300K_nm": 18, "drude_lifetime_300K_fs": 18, "electronic_thermal_conductivity_by_wiedemann_franz_300K_W_per_m_K": 140, "plasma_energy_eV": 7.4, "plasma_energy_by_axis_eV": {"a": 6.6, "c": 8.7}, "root_mean_square_fermi_speed_1e6_m_per_s": 0.79, "states_of_both_spins_at_fermi_level_per_eV_per_atom": 0.4, "electron_phonon_coupling_lambda": 0.21, "transport_electron_phonon_coupling": 0.26, "phonon_energy_below_which_half_of_the_transport_coupling_lies_meV": 16, "phonon_energy_below_which_half_of_the_resistivity_at_77K_lies_meV": 14}, "structure": {"cell": {"a": 2.671, "c": 6.743}, "sites": [["Ni", "1a", 0, 0, 0], ["Cu", "1b", 0, 0, 0.5], ["Zn", "2h", 0.5, 0.5, 0.2404]], "relaxed_in": "r²SCAN", "starting_structure": "a calculated one from the Materials Project"}, "ground_state": {"method": "r²SCAN", "program": "dft", "energy_above_hull_meV_per_atom": 9, "magnetic_order": "none"}, "notes_on_the_results": {"notes": ["In μΩ cm, the resistivity is 1207 times the transport coupling, λ_tr, over the square of the plasma energy in eV, times 0.96 for how fully 300 K excites the phonons, and times 0.94 for the rest: the current favours the states that scatter least, and the bands change within kT of the Fermi level. The rise with temperature and the value at 77 K are by Ziman's formula, which at 77 K lay 10 to 80% above the full Boltzmann equation in our tests.", "The wire is a square one along c, the best of three directions at right angles, whose walls scatter every electron diffusely. Wires in other directions may differ: in our two tests on cubic metals, they gave up to 7% more in NiAl, and about twice as much in ReO₃.", "The mean free path isn't scaled to the converged plasma energy, and its convergence with the mesh for the Fermi surface wasn't checked. With an eighth of the points on the mesh for the Fermi surface, the resistivity comes out within 1%, and the wire's differs by under 1%. The full mesh's density of states is within 3% of the converged one. The phonons' own mesh wasn't refined. At q = (0, 0, 0.5), q = (0.5, 0, 0) and q = (0.5, 0.5, 0.5) in the reciprocal axes of the cell that is given, where a distortion would double the primitive cell, the phonons are merely interpolated, so an instability there could be missed."]}, "run_times": {"this_property": ["r²SCAN single point (4 atoms, 196 k-points): 6 s on 4 vCPUs (Intel Xeon).", "r²SCAN relaxation (4 atoms, 768 k-points, 4 steps): 18 s on 4 vCPUs (Intel Xeon).", "r²SCAN relaxation (4 atoms, 4,332 k-points, 6 steps): 15 s on 16 vCPUs (Intel Xeon).", "r²SCAN DFPT electron–phonon coupling with its ground state, Boltzmann resistivity and Eliashberg equations (4 atoms, 972 k-points, 36-point q-mesh, 18,432-point fine k- and q-mesh): 45 min on 60 vCPUs (Intel Xeon).", "Together these used 45 vCPU-hours."]}}